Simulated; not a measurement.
{"formula": "Sc10Sn3Sb3", "space_group": "P-62m", "property": "relaxed structure and formation energy", "method": {"name": "r²SCAN", "program": "dft", "known_error": "On alloys and other crystals with few anions or none in our tests, it missed measured formation enthalpies by 0.05 eV per atom and volumes by 1.5% on average. Its competing phases and elements may have used any of our builds. Put on one zero, their energies agreed within 0.13 meV per atom in nine of ten, but about one magnetic run in fifty ended in another state."}, "notes": ["A learned potential took the relaxation's first steps, and DFT finished it. No distortion of lower symmetry was looked for, except any that an order of spins or orbitals brings, so the crystal may be unstable against one.", "The values with spin–orbit coupling rest on a further run, with no atom moved and the spins started along c. All the others leave it out.", "The hull is built from a list of measured and predicted phases of these elements, in the same method. Most of those were relaxed by a learned potential and then loosely by DFT, which in a few left the potential's cell as it was.", "In our tests the cohesive energies of 22 transition metals missed by 0.4 eV per atom on average, and a compound carries its elements' errors in proportion.", "The states at the Fermi level are averaged over about 0.1 eV.", "A label such as Sc1 counts that element's sites, in the structure's order.", "Our list of phases has no other structure of this formula, so none was compared.", "r²SCAN puts grey tin, the reference for Sn, about 0.1 eV per atom too far below white tin, the metal (against the real difference in Mehl et al., arXiv:2010.07168). So a metal's formation energy can be about 0.1 eV too high for each Sn atom, as our fit to measured intermetallics also finds, with a wide scatter. That changes its energy above the hull only where elemental Sn is a competing phase."], "caution": "Some of these results are doubtful; see the notes after them.", "structure": {"cell": {"a": 8.441, "c": 5.992}, "sites": [["Sc", "3f", 0.2404, 0, 0], ["Sc", "3g", 0.759, 0, 0.5], ["Sc", "4h", "1/3", "2/3", 0.25], ["Sn", "3f", 0.6097, 0, 0], ["Sb", "3g", 0.3898, 0, 0.5]], "relaxed_in": "r²SCAN", "before_relaxation": {"source": "a calculated one from the Alexandria database", "space_group": "P-62m", "cell": {"a": 8.446, "c": 6.004}, "sites": [["Sc", "3f", 0.2394, 0, 0], ["Sc", "3g", 0.7598, 0, 0.5], ["Sc", "4h", "1/3", "2/3", 0.2502], ["Sn", "3f", 0.6081, 0, 0], ["Sb", "3g", 0.3911, 0, 0.5]]}}, "values": {"formation_energy_eV_per_atom": -0.861, "energy_above_hull_meV_per_atom": 2, "cohesive_energy_eV_per_atom": 4.47, "band_gap_eV": 0.0, "states_at_fermi_level_per_eV_per_atom": 0.73, "unenhanced_sommerfeld_coefficient_mJ_per_K2_per_mol_of_atoms": 1.72, "density_g_per_cm3": 5.26, "volume_Å3_per_atom": 23.11, "magnetic_order": "antiferromagnetic", "kind_of_order_is_decided_in_this_method": true, "net_moment_μB_per_formula_unit": 0.0, "formation_energy_with_spin_orbit_eV_per_atom": -0.861, "band_gap_with_spin_orbit_eV": 0.0, "states_at_fermi_level_with_spin_orbit_per_eV_per_atom": 0.73, "dimensions_of_bonding": 3, "is_polar": false, "nearest_neighbours_Å": {"Sc–Sb": 2.88, "Sc–Sn": 2.88, "Sc–Sc": 3.0}, "neighbours": {"Sc1": "3 Sn (2 at 2.88 and 1 at 3.12 Å), 2 Sb at 3.25 Å and 10 Sc (2 at 3.51, 4 at 3.60 and 4 at 3.62 Å)", "Sc2": "3 Sb (2 at 2.88 and 1 at 3.12 Å), 2 Sn at 3.25 Å and 10 Sc (2 at 3.52, 4 at 3.60 and 4 at 3.62 Å)", "Sc3": "8 Sc (2 at 3.00 and 6 at 3.60 Å), 3 Sn at 3.01 Å and 3 Sb at 3.01 Å", "Sn": "9 Sc at 2.88 to 3.25 Å and 2 Sb at 3.52 Å", "Sb": "9 Sc at 2.88 to 3.25 Å and 2 Sn at 3.52 Å"}, "lowest_mixture_of_other_formulas": [{"formula": "Sc5Sb3", "space_group": "Pnma", "share_of_atoms": 0.5, "formation_energy_eV_per_atom": -0.973, "structure_is_from": "the Materials Project"}, {"formula": "Sc5Sn3", "space_group": "P6_3/mcm", "share_of_atoms": 0.5, "formation_energy_eV_per_atom": -0.753, "structure_is_from": "the Materials Project"}], "energy_above_that_mixture_meV_per_atom": 2}, "notes_on_the_results": {"notes": ["The formation energy is relative to hcp Sc (ferromagnetic in r²SCAN, unlike the real metal; the moments lower that metal by about 40 meV per Sc atom), grey Sn and rhombohedral Sb.", "The relaxed crystal is itself among the listed phases, one from Alexandria.", "DFT often gives a metal weak moments that the real one lacks, so this one's may not be real."]}, "run_times": {"relaxation_and_ground_state": ["The learned potential PET-MAD, first guess at the structure, which DFT may not use (16 atoms): 11 s on 4 vCPUs (AMD EPYC).", "r²SCAN single point, 3 runs (16 atoms): from 19 s (150 k-points, light settings) to 59 s (150 k-points, spin-polarised, light settings) on 4 vCPUs (AMD EPYC), summing to 2.1 min.", "r²SCAN single point, 19 runs (spin-polarised): from 14 s (16 atoms, 150 k-points, light settings) to 3.2 min (32 atoms, 108 k-points, light settings) on 16 vCPUs (AMD EPYC), summing to 26 min.", "r²SCAN relaxation (16 atoms, 150 k-points, spin-polarised, 4 steps): 49 s on 16 vCPUs (AMD EPYC).", "r²SCAN single point with band energies (16 atoms, 324 k-points, bands at 96 k-points, spin-polarised): 67 s on 16 vCPUs (AMD EPYC).", "r²SCAN single point with density of states (16 atoms, 80 k-points, 640-point k-mesh for the density of states, spin-polarised): 27 s on 16 vCPUs (AMD EPYC).", "r²SCAN+SOC single point with density of states (16 atoms, 80 k-points, 640-point k-mesh for the density of states): 88 s on 16 vCPUs (AMD EPYC).", "Together these used 8.0 vCPU-hours."]}}